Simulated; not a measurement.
{"fragment": "SiH2N(CH3)2", "formula": "SiC2H8N", "face": "tetragonal MoSi₂(110)", "about": "Part of a network of reactions for the thermal atomic layer deposition of MoSi2 on itself. The slab was cut from the crystal at rev-vdW-DF2's lattice (a = 3.215, c = 7.867 Å), and is 6.8 Å thick, with its lowest 50% of atoms held and Mo and Si outermost. In rev-vdW-DF2 its surface energy is 8% above that of the lowest face that was tried, (112), at chemical potentials midway between those of the film's equilibria with its two neighbouring solids. In rev-vdW-DF2's tests of this slab with Cl, CO and an adatom, a finer k-mesh than the energies' moved an energy of adsorption by up to 0.005 eV (0.2%), a wider cell (where the site was the same) by 0.007 eV (0.3%), and more held layers by 0.04 eV (2.1%), where the percentages are of those energies' mean size. The film is taken to be this form of the crystal, though it may grow in another, or be amorphous.", "method": "Plane-wave PAW DFT. rev-vdW-DF2 made the structures and vibrations, from starts that learned potentials proposed, and r²SCAN+rVV10, optB88-vdW and RPBE are single points on those structures. optB88-vdW is close kin to rev-vdW-DF2, so their agreement shows little, and RPBE has no dispersion, so it binds large fragments too weakly. A star marks what is adsorbed. Each fragment is alone in its cell on a clean face, where a film that grows is crowded and rough. Energies are electronic, with no zero-point energy unless they say so. The slab is Mo28Si56, with its lowest 42 atoms held, in a cell of 1.25 nm² by 25 Å, with a dipole correction. Its k-mesh is 2×2 shifted for structures and 3×3 for energies, which are extrapolated from a Gaussian smearing of 0.2 eV. Each energy had a search for lower electronic states. rev-vdW-DF2's also tested for a magnet, and the other methods have spin only where it found one. Free molecules and solids were relaxed in rev-vdW-DF2 too, in cells and meshes of their own, and each method has one cutoff for them and the slab. Atoms count as bonded within 1.22 times the sum of their covalent radii plus 0.1 Å, and hollows of different stacking aren't told apart. Wavenumbers are with the slab held still, so by the reduced mass the stretch of a bond to one of its atoms is too low, by up to about half where that atom is much the lighter.", "search": "The learned potential PET-MAD relaxed 112 starts, which were made by docking it at random sites. It then tried 64 changes to the lowest. Another learned potential relaxed 144 more starts. DFT relaxed 5 of the proposed structures.", "known_errors": ["Against 9 binding energies of H, O and small molecules on Ru, Rh and Ir, derived from measurements, the mean absolute error was 0.33 eV (29% of the mean size) in rev-vdW-DF2, 0.49 (43%) in r²SCAN+rVV10, 0.33 (29%) in optB88-vdW and 0.29 (25%) in RPBE. In rev-vdW-DF2, all of them were too strong. RPBE's error is mostly that of NH₃ and two alkanes, which it binds too weakly or not at all. In rev-vdW-DF2, 7 differences between them of over 0.2 eV (0.61 on average) were 25% off, and 100% had the right sign. So rev-vdW-DF2 missed our pass mark (0.2 eV and 25%, with differences under 50% off and 85% right in sign). Trends between faces are barely tested. No measured case had a halogen, a precursor or a large ligand, or was on Mo or a compound.", "A random 75 early fragments were searched again, about three times as hard and from another seed. In rev-vdW-DF2 that found a state over 0.1 eV lower (3% of a mean formation energy) in 6 of them, by at most 0.8 eV. The larger ones among them had had about 50 to 65 starts on PET-MAD, where later ones have 112."], "first_starts_that_became_something_else_on_PET-MAD": {"SiHN(CH3)2* + H*": 8, "SiN(CH3)2* + 2 H*": 5}, "formation_energy_eV": {"reaction": "2 CH4(g) + NH3(g) + SiH4(g) → SiH2N(CH3)2* + 3.5 H2(g)", "rev-vdW-DF2": 0.0, "r²SCAN+rVV10": 0.22, "optB88-vdW": -0.01, "RPBE": 1.64, "range": "1.65 eV, 353% of their mean size (0.23 eV without RPBE)", "signs": "too near zero to tell"}, "in_rev-vdW-DF2": {"bonded": "N to 1 Si; Si to 1 Mo and 1 Si", "bonds_to_the_slab_Å": {"N5–Si(s)": [2.02], "Si10–Mo(s)": [2.52], "Si10–Si(s)": [2.85]}, "own_bonds_Å": {"C1–N5": 1.48, "N5–C6": 1.48, "N5–Si10": 1.92, "Si10–H11": 1.51, "Si10–H12": 1.51}, "bader_charge_e": -0.41, "bader_charges_e": {"C1": 0.28, "N5": -1.45, "C6": 0.29, "Si10": 1.71}, "work_function_eV": {"clean": 4.45, "with_it": 4.04}, "d_band_centre_of_the_bonded_atoms_when_clean_eV": -0.11, "largest_move_of_a_slab_atom_Å": 0.34, "wavenumbers_cm-1": "64 78 107 196 213 258 261 295 309 339 444 452 529 688 786 887 934 1007 1063 1106 1135 1197 1368 1396 1411 1423 1433 1440 2041 2048 2867 2882 2951 2958 2976 3016", "poses_and_their_eV_above_it_on_the_structures_mesh": [["N to 1 Si; Si to 1 Mo and 1 Si", 0.0], ["N to 1 Si; Si to 1 Mo and 2 Si; H to 1 Mo", 0.05], ["N to 1 Si; Si to 1 Mo and 2 Si; H to 1 Mo", 0.1], ["Si to 1 Mo and 2 Si; H to 1 Mo", 0.22], ["N to 1 Mo; Si to 1 Mo and 2 Si", 0.36]], "structure_Å": "C1 0.00 0.00 2.95; H2 -0.09 -0.02 4.05; H3 0.89 0.60 2.68; H4 0.13 -1.03 2.61; N5 -1.21 0.60 2.35; C6 -1.45 1.92 2.98; H7 -1.67 1.80 4.05; H8 -0.56 2.56 2.86; H9 -2.32 2.41 2.50; Si10 -2.70 -0.61 2.35; H11 -2.24 -1.54 3.45; H12 -3.74 0.25 3.03; Si(s) -1.15 0.71 0.34; Mo(s) -2.87 -1.30 -0.08"}, "run_times": ["a search for a fragment's poses with the learned potential PET-MAD (96 atoms): 477 s on 16 vCPUs (AMD EPYC).", "relaxations with a learned potential, and not DFT (96 atoms): 26 s on one shared H100.", "rev-vdW-DF2 relaxation of a slab, 6 runs (84 to 96 atoms): 23 to 267 s each on 16 vCPUs (AMD EPYC, Intel Xeon).", "rev-vdW-DF2 single point on a slab, with a search for lower electronic states, 4 runs (84 to 96 atoms): 23 to 568 s each on 16 vCPUs (AMD EPYC, Intel Xeon).", "r²SCAN+rVV10 single point on a slab, with a search for lower electronic states, 2 runs (84 to 96 atoms): 89 to 302 s each on 16 vCPUs (AMD EPYC, Intel Xeon).", "optB88-vdW single point on a slab, with a search for lower electronic states, 2 runs (84 to 96 atoms): 34 to 64 s each on 16 vCPUs (AMD EPYC, Intel Xeon).", "RPBE single point on a slab, with a search for lower electronic states, 2 runs (84 to 96 atoms): 37 to 61 s each on 16 vCPUs (AMD EPYC, Intel Xeon).", "rev-vdW-DF2 force constants of an adsorbate by finite differences in the DFT code, 2 runs (96 atoms): 579 to 1,064 s each on 16 vCPUs (AMD EPYC, Intel Xeon)."]}